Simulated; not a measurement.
{"formula": "RbAu(IO3)4", "space_group": "C2", "property": "relaxed structure and formation energy", "method": {"name": "r²SCAN", "program": "dft", "known_error": "On oxides and halides in our tests, it missed measured formation enthalpies by 0.07 eV per atom and volumes by 1% on average. Its competing phases and elements may have used one too. Put on one zero, their energies agreed within 0.13 meV per atom in nine of ten, but about one magnetic run in fifty ended in another state."}, "notes": ["A learned potential took the relaxation's first steps, and DFT finished it. No distortion of lower symmetry was looked for, except any that an order of spins or orbitals brings, so the crystal may be unstable against one.", "The values with spin–orbit coupling rest on a further run, with no atom moved. All the others leave it out.", "The hull is built from a list of measured and predicted phases of these elements, in the same method. Most of those were relaxed by a learned potential and then loosely by DFT, which in a few left the potential's cell as it was.", "In our tests the cohesive energies of 22 transition metals missed by 0.4 eV per atom on average, and a compound carries its elements' errors in proportion.", "A label such as I1 counts that element's sites, in the structure's order.", "The formation energy is relative to bcc Rb, fcc Au, solid I₂ and O₂ molecules.", "Our list of phases has no other structure of this formula, so none was compared.", "In our tests on compounds of Rh, Ir, Pd, Pt or Au with oxygen or a halogen, the gap in r²SCAN was typically 30 to 50% narrower than HSE06's, which may itself be too wide."], "structure": {"cell": {"a": 13.637, "b": 5.549, "c": 8.395, "beta": 108.8}, "sites": [["Rb", "2a", 0, 0.0008, 0], ["Au", "2b", 0, 0.1697, 0.5], ["I", "4c", 0.1544, 0.4753, 0.3453], ["I", "4c", 0.1782, 0.4261, 0.833], ["O", "4c", 0.0297, 0.5481, 0.1996], ["O", "4c", 0.1007, 0.1513, 0.7307], ["O", "4c", 0.1185, 0.1665, 0.409], ["O", "4c", 0.15, 0.6371, 0.5292], ["O", "4c", 0.199, 0.3009, 0.04], ["O", "4c", 0.2025, 0.8355, 0.1973]], "relaxed_in": "r²SCAN", "before_relaxation": {"source": "a measured one from the Crystallography Open Database", "space_group": "C2", "cell": {"a": 13.538, "b": 5.474, "c": 8.394, "beta": 108.99}, "sites": [["Rb", "2a", 0, 0, 0], ["Au", "2b", 0, 0.1655, 0.5], ["I", "4c", 0.1534, 0.4753, 0.3452], ["I", "4c", 0.1777, 0.4259, 0.8324], ["O", "4c", 0.0317, 0.5481, 0.201], ["O", "4c", 0.1012, 0.1351, 0.735], ["O", "4c", 0.1194, 0.1661, 0.413], ["O", "4c", 0.1441, 0.6471, 0.519], ["O", "4c", 0.1996, 0.3021, 0.043], ["O", "4c", 0.2044, 0.8381, 0.197]]}}, "values": {"formation_energy_eV_per_atom": -0.457, "energy_above_hull_meV_per_atom": 0, "cohesive_energy_eV_per_atom": 2.86, "band_gap_eV": 2.64, "gap_is_direct": false, "least_direct_gap_eV": 2.72, "density_g_per_cm3": 5.42, "volume_Å3_per_atom": 16.71, "magnetic_order": "none", "formation_energy_with_spin_orbit_eV_per_atom": -0.449, "band_gap_with_spin_orbit_eV": 2.65, "least_direct_gap_with_spin_orbit_eV": 2.72, "dimensions_of_bonding": 3, "is_polar": true, "nearest_neighbours_Å": {"I–O": 1.79, "Au–O": 1.98, "Rb–O": 2.87}, "neighbours": {"Rb": "12 O at 2.87 to 3.43 Å", "Au": "4 O (2 at 1.98 and 2 at 2.00 Å) [AuO₄ square]", "I1 and I2": "3 O at 1.79 to 1.91 Å [IO₃ trigonal pyramid]", "O1": "1 I at 1.79 Å and 2 Rb at 2.97 and 3.43 Å", "O2 and O3": "1 I at 1.90 to 1.91 Å, 1 Au at 1.98 to 2.00 Å (I–O–Au 114 to 121°) and 1 Rb at 3.11 to 3.42 Å", "O4": "1 I at 1.80 Å", "O5 and O6": "1 I at 1.80 to 1.81 Å and 1 Rb at 2.87 to 3.11 Å"}, "lowest_mixture_of_other_formulas": [{"formula": "Rb2Au(IO3)5", "space_group": "Cmc2_1", "share_of_atoms": 0.639, "formation_energy_eV_per_atom": -0.586, "structure_is_by_analogy": true}, {"formula": "I2O5", "space_group": "P2_1/c", "share_of_atoms": 0.194, "formation_energy_eV_per_atom": -0.221, "structure_is_from": "the Materials Project"}, {"formula": "AuO(IO3)", "space_group": "Pnma", "share_of_atoms": 0.167, "formation_energy_eV_per_atom": -0.19, "structure_is_by_analogy": true}], "energy_above_that_mixture_meV_per_atom": -8}, "measured": ["Measured at an unlisted temperature: a = 13.538 Å, b = 5.474 Å, c = 8.394 Å and β = 108.99° (Huang et al., Inorganic Chemistry, 2013; COD 4336342). The relaxed volume is 2.2% larger. In the measured cell, the relaxed fractional coordinates put every atom within 0.12 Å of its measured place.", "Measured: band gap 2.5 eV.", "Measured: volume 16.34 Å³/atom (293 K, diffraction)."], "notes_on_the_results": {"notes": ["Through its 4 O, Au shares corners with 4 I. Through its 3 O, each I shares a corner with 1 Au. That count leaves out Rb.", "The relaxed crystal is itself among the listed phases, one from the Materials Project, and the Materials Project or the COD lists a sample in its space group.", "No moments survive from a start with parallel spins.", "The band gap is indirect, from a point near k = (0, 0.2, 0.5) to the zone-boundary point k = (1, 0, −0.5). The least direct gap lies at the zone-boundary point k = (0.5, 0.5, 0). Here k is in the reciprocal axes of the conventional cell."]}, "run_times": {"relaxation_and_ground_state": ["r²SCAN single point, 2 runs (18 atoms): 19 s (30 k-points) and 24 s (36 k-points, spin-polarised) on 4 vCPUs (AMD EPYC).", "r²SCAN single point (18 atoms, 135 k-points): 17 s on 16 vCPUs (AMD EPYC).", "r²SCAN relaxation (18 atoms, 36 k-points, 7 steps): 17 s on 16 vCPUs (AMD EPYC).", "r²SCAN single point with band energies, 3 runs (18 atoms, 36 k-points): from 11 s (bands at 30 k-points) to 18 s (bands at 66 k-points) on 16 vCPUs (AMD EPYC), summing to 45 s.", "r²SCAN+SOC single point with band energies (18 atoms, 30 k-points, bands at 11 k-points): 24 s on 16 vCPUs (AMD EPYC).", "Together these used 30 vCPU-minutes."]}}